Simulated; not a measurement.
{"material": "Ba₀.₅Ca₀.₅Zr₀.₂₅Ti₀.₇₅O₃/Ba₀.₅Pb₀.₅GeO₃ on Ba₀.₅Ca₀.₅Zr₀.₂₅Ti₀.₇₅O₃(001)", "family": "junctions of perovskite oxides", "design": {"substrate": "Ba0.5Ca0.5Zr0.25Ti0.75O3", "face": "001", "first": "Ba0.5Ca0.5Zr0.25Ti0.75O3", "second": "Ba0.5Pb0.5GeO3"}, "method": "PAW at 520 eV. Each layer is relaxed in r²SCAN as a strained bulk crystal. Its band edges are those of a dielectric-dependent hybrid, which is PBE0 with its share of exact exchange set once to the inverse of the layer's electronic permittivity in r²SCAN. r²SCAN adds the shifts from a finer k-mesh and from spin–orbit coupling. The potentials at the atoms of an r²SCAN superlattice line up the two layers, whose middles are held while the interfaces relax, and the barriers are the mean of its two interfaces'.", "check_against_measurements": {"summary": "The barrier for holes was compared with five measured junctions (Schafranek et al., 2011; Treske et al., 2015; Baniecki et al., 2017; Kim et al., 2019; Hoffmann et al., 2026), which are too few for a verdict. Two of the five are photoemission values that their authors think 0.3 and 0.4 eV too small, and two more junctions were left out since laboratories disagree. Its mean error was 0.58 eV in a value, more than the measured values' mean size of 0.34 eV, and 0.43 eV in a change between two junctions, which beats predicting no change (0.73 eV) only through one of the five. Two barriers calculated as 1.1 eV were measured as 0.16 and 0.30 eV, and one calculated as −0.54 eV as 0.15 eV. HSE06, which hadn't been chosen beforehand, did better on the same five, with 0.37 eV in a value and 0.16 eV in a change. The barrier for electrons did worse than predicting no change, with a mean error of 1.2 eV on six junctions, whose values were derived from valence offsets and gaps, or from tunnelling fits that their authors call underestimates (Kim et al., 2017 and 2019; Cho et al., 2021). Alloys and the gaps are unchecked.", "properties": {"barrier for holes": {"bar": "missed, with too few cases, an error in a change of 0.43 eV, against a bar of 0.35 and 0.73 for predicting no change, and an error in a value of 0.58 eV, against a bar of 0.17", "least_change_taken_as_resolved": "0.75 eV"}}, "failed": {"barrier for electrons": "an error in a change of 0.83 eV, against a bar of 0.13 and 0.27 for predicting no change"}}, "no_result": "A layer has next to no gap in r²SCAN, so it has no permittivity to set the hybrid by.", "run_times": ["r²SCAN relaxation of a strained layer in the DFT code, 4 runs (20 atoms): 33 to 75 s each on 16 vCPUs (Intel Xeon).", "r²SCAN bands and permittivity of a strained layer in the DFT code (20 atoms): 218 s on 16 vCPUs (Intel Xeon).", "r²SCAN bands and permittivity of a strained layer in the DFT code, with no result: 14 s on 16 vCPUs (Intel Xeon).", "r²SCAN relaxation of the superlattice (120 atoms): 478 s on 16 vCPUs (Intel Xeon)."]}